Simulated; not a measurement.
{"formula": "Li4UO5", "space_group": "I4/m", "property": "point defect", "of": {"defect": "Co on U's site"}, "method": {"name": "HSE06 supercell at one k-point, with the atoms held where r²SCAN left them after a search in PBEsol, and corrected for its size", "program": "VASP 6.6.1, with our DFT code for the band gap and the permittivities, and pydefect 0.10.1 for the correction", "known_error": "Twelve levels of V to Ni in five semiconductors, none an oxide or halide, lay 0.2 eV too near the valence band on average and up to 0.75."}, "notes": ["Charges from +1 to −4 were calculated, in a supercell of 80 atoms whose images lie 9.5 Å apart. There, at one mean-value k-point, away from Γ, VASP relaxed 31 defect structures with PBEsol, and then, with r²SCAN, the best at each charge that the defect held. A relaxation stops, often at its first step in the second functional, once it is predicted to gain under 4 meV more in the first or 8 meV in the second, and that gain is counted. One that runs out of steps may have up to 50 meV left. The size correction (after Kumagai and Oba) uses a static permittivity of 13 to 22 by axis.", "Only the nearest neighbours are listed, so longer bonds may be left out.", "The remaining notes are on the crystal's structure and ground state.", "Where empty 5f levels set the gap, that in r²SCAN can be far narrower than a hybrid functional's, and we haven't tested it against measurement.", "With spin–orbit coupling a gap in r²SCAN is usually too narrow, so it needn't be nearer the real one than the gap without."], "caution": "Some of these results are doubtful; see the notes after them.", "structure": {"cell": {"a": 6.689, "c": 4.44}, "sites": [["Li", "8h", 0.1854, 0.4191, 0], ["U", "2a", 0, 0, 0], ["O", "2b", 0, 0, 0.5], ["O", "8h", 0.0868, 0.7112, 0]], "relaxed_in": "r²SCAN", "starting_structure": "a calculated one from the Materials Project"}, "values": {"host_band_gap_eV": 4.03, "stable_charges": [1, -2, -3], "further_charges_may_be_stable": true, "transition_levels": [{"charges": "+1/-2", "above_valence_band_eV": 1.24, "below_conduction_band_eV": 2.79}, {"charges": "-2/-3", "above_valence_band_eV": 2.48, "below_conduction_band_eV": 1.55}]}, "ground_state": {"method": "r²SCAN", "program": "our DFT code", "energy_above_hull_meV_per_atom": 0, "magnetic_order": "none"}, "notes_on_the_results": {"notes": ["VASP then ran HSE06 on five of the defect's structures and on the perfect cell, with the atoms held. Those are the states that were stable in r²SCAN or might become so, with any other spin that lay lowest in PBEsol but that neither of the two could hold, and the hybrid hasn't tested any other charge. The valence-band top is the perfect cell's highest level, moved by r²SCAN's step from its k-point to the true top, and the gap of 4.0 eV is HSE06's by our DFT code. These values leave out spin–orbit coupling, which narrows the ground state's gap by 0.42 eV.", "As the Fermi level rises through the gap, the defect's charge goes from +1 to −2, then −3. (+1/−2) lies 1.24 eV above the valence-band top and 2.79 eV below the conduction-band bottom. It takes more than one electron at once (negative U), and there the charge 0 lies 0.85 eV higher and −1 lies 0.09 eV higher. (−2/−3) lies 2.48 eV above the valence-band top and 1.55 eV below the conduction-band bottom.", "Counting from the valence-band top, the study from r²SCAN's energies, in the same gap, has (+1/−1) at 1.09 eV; (−1/−2) at 1.89 eV; (−2/−3) at 2.93 eV.", "At a charge of −3, with two unpaired electrons and 91% of the atoms' spin on one Co, it has 6 O at 1.92 to 2.34 Å, where U had 6 O at 2.02 to 2.22 Å. At a charge of −2, with three unpaired electrons and 80% of the atoms' spin on one Co, it has 6 O at 1.81 to 2.28 Å, where U had 6 O at 2.02 to 2.22 Å. At a charge of +1, with four unpaired electrons and 59% of the atoms' spin on one Co, it has 6 O at 1.70 to 2.24 Å, where U had 6 O at 2.02 to 2.22 Å, and lies 0.3 Å off the site, and 2 O atoms have moved 0.7 Å towards the defect's site, and two O have formed a bond of 1.45 Å.", "At a charge of +1, HSE06 leaves a force of 0.7 eV/Å, net of any in the perfect cell, on an atom, so that state might gain up to some tenths of an eV by relaxing.", "At a charge of −4 at least one starting structure didn't settle, or rearranged the whole cell, and is left out. Where Co has a partly filled d or f shell, its levels are less sure, since its structures and spins come from semilocal functionals, and a hybrid too can misplace such a shell. Much of the conduction-band bottom lies on U, whose 5f levels r²SCAN misplaces, so the defect's levels are less sure than usual.", "HSE06 often makes so wide a gap too narrow, by a few tenths of an eV or, in the widest, by over 2 eV, so levels may lie further from one edge or both than is given, and one just inside the true gap may be missed.", "The remaining notes are on the crystal's structure and ground state.", "Learned potentials relaxed some other structures of this formula and put them higher, and DFT didn't calculate them, so one may still be lower."]}, "run_times": {"this_property": ["Our DFT code, r²SCAN single point (10 atoms, 96 k-points): 4 s on 4 vCPUs (AMD EPYC).", "Our DFT code, HSE06 single point with band energies (10 atoms, 5×5×5 k-mesh, bands at 5 k-points): 42 s on 16 vCPUs (AMD EPYC).", "Our DFT code, r²SCAN single point with band energies (10 atoms, 7×7×7 k-mesh, bands at 4 k-points): 9 s on 4 vCPUs (AMD EPYC).", "Our DFT code, r²SCAN DFPT Γ-point phonons, permittivity and Born charges with their ground state (10 atoms, 160 k-points, 640-point k-mesh for the field's response in a reduced basis, 1,024-point k-mesh for the sum of the electric susceptibility): 1.9 min on 16 vCPUs (AMD EPYC).", "pydefect, finite-size charge corrections, 36 runs: 2 to 4 s each on 4 vCPUs, summing to 77 s.", "Its runs, timed or not, include those on the perfect crystal, and the semilocal search for the defect's structures."]}}